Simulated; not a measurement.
{"material": "P6₃/mmc Nb₂AlC(0001) on Im-3m Fe(111)", "family": "joints between two conductors", "design": {"substrate": "Fe", "film": "Nb2AlC", "fit": 1}, "method": "One abrupt interface between two stoichiometric slabs in vacuum, at 0 K, with the film strained to the substrate. Indices are on the axes of each space group's standard setting. Each crystal was relaxed beforehand in r²SCAN+rVV10 in VASP. The learned potential PET-MAD ranked its faces and endings, and with D3 chose the arrangement, and but for magnetic metals and some other magnets set the film's thinning and inner displacements and each slab's far face, which DFT holds as they are. r²SCAN+rVV10 in our DFT code (PAW, 480 eV, dipole correction) relaxed up to 6 Å on each side of the interface, and the same atoms of each slab alone, for up to three pairs of endings. The values are those of the pair with the highest work of separation less the cost of its two cuts, which is the potential's less what the bare slabs gain in DFT.", "check_against_measurements": {"summary": "The works were compared with published values for 30 pairs. The 6 pairs of solid elements, whose values rest on estimated surface energies, were 0.27 J/m² off (root mean square), but the 24 of a metal on a carbide, nitride or boride, mostly measured as liquid drops and then raised by 28% (the median by which the solid metals' calculated surface energies exceed their liquids' measured surface tensions), were 1.3 J/m² too high on average, and their differences hardly beat predicting none (1.15 against 1.26 J/m²). The work functions of 41 faces, nearly all of elements, were 0.31 eV off, and 0.11 eV too low on average. Works between other compounds, and the distance, are unchecked. About a fifth of the library was added after this comparison: most of its magnets, ordered alloys and semimetals, every crystal of over 24 atoms, and those with Pr, Nd or a noble gas.", "properties": {"work of separation": {"bar": "missed, with an error in a change of 1.18 J/m², against a bar of 0.45 and 1.44 for predicting no change", "least_change_taken_as_resolved": "1.45 J/m²"}, "contact potential": {"bar": "missed, with an error in a change of 0.41 eV, against a bar of 0.30 and 0.82 for predicting no change", "least_change_taken_as_resolved": "0.45 eV"}}}, "warnings": ["Nothing tests how far the two crystals would react in time, or whether this interface could be grown. Other faces, endings or oxygen contents can give very different values."], "substrate": {"formula": "Fe", "space_group": "Im-3m", "lattice_lengths_A": [2.855, 2.855, 2.855], "face": "(111)", "cells_in_the_ending": 1, "outer_planes_before_relaxing": "Fe, Fe at 0.8 Å, Fe at 1.6 Å, Fe at 2.5 Å", "bare_work_function_eV": 3.84}, "film": {"formula": "Nb2AlC", "space_group": "P6_3/mmc", "lattice_lengths_A": [3.097, 3.097, 13.922], "face": "(0001)", "cells_in_the_ending": 1, "outer_planes_before_relaxing": "Nb, C at 1.3 Å, Nb at 2.5 Å", "on_the_relaxed_bare_face": "each element's outermost atom lies at a depth of 0.0 Å for Nb, 1.2 Å for C and 4.8 Å for Al", "note": "The lattice lengths are the unstrained crystal's, and the bare levels the strained film's.", "bare_work_function_eV": 4.88}, "fit": "7 cells of Nb₂AlC(0001) on 4 of Fe(111), with [41-50] along [10-1], in 56.5 Å² and 112 atoms; the film is strained by −1.4% and −1.4% in the plane and +1.3% along its normal", "values": {"work_of_separation_J_per_m2": 4.34, "shortest_distance_across_A": 2.34, "contact_potential_eV": 1.04}, "standard_errors": {}, "definitions": {"work_of_separation_J_per_m2": "The energy to part the interface into two relaxed slabs, with the film still strained.", "shortest_distance_across_A": "The shortest distance between an atom of the substrate and one of the film.", "contact_potential_eV": "The film's work function less the substrate's, on the bare faces that join."}, "search": ["the learned potential PET-MAD, with D3's dispersion, relaxed 32 placings of 2 pairs of endings, and has a work of separation of 5.30 J/m² for this one", "Nb₂AlC ends, before relaxing and in one cell of its face, in Nb, C at 1.3 Å, Nb at 2.5 Å", "the potential has no spin, and was given Cr in place of Fe", "in the search, ferromagnetic Fe kept its bulk's structure throughout"], "other_endings": ["in the same DFT with Nb₂AlC ending in Al, Nb at 2.2 Å, which ranks 0.26 J/m² behind: contact potential +0.40 eV and work of separation 4.09 J/m², with a bare work function of 4.23 eV for Nb₂AlC and Al–Fe nearest across (its joined cell's furthest atom, of Al, moved 1.17 Å)"], "bonding": "shortest distance across 2.34 Å (Nb–Fe, the film's atom first); contacts within 1.17 times their covalent radii and 0.7 Å of both atoms' shortest: Nb–Fe 26.6 per nm² at 2.34–3.23 Å", "structure": {"cell_A": [[8.075, 0.0, 0.0], [-4.038, 6.993, 0.0], [0.0, 0.0, 38.4]], "symbols": "Fe Fe Fe Fe Fe Fe Fe Fe Fe Fe Fe Fe Fe Fe Fe Fe Fe Fe Fe Fe Fe Fe Fe Fe Fe Fe Fe Fe Fe Fe Fe Fe Fe Fe Fe Fe Fe Fe Fe Fe Fe Fe Fe Fe Fe Fe Fe Fe Fe Fe Fe Fe Fe Fe Fe Fe Al Nb C Nb Al Nb C Nb Al Nb C Nb Al Nb C Nb Al Nb C Nb Al Nb C Nb Al Nb C Nb Al Nb C Nb Al Nb C Nb Al Nb C Nb Al Nb C Nb Al Nb C Nb Al Nb C Nb Al Nb C Nb", "substrate_atoms": 56, "positions_from_the_learned_potential_A": [[-0.0, 2.33, 6.96], [8.07, 0.0, 7.79], [2.02, 1.17, 8.61], [-0.0, 2.33, 9.43], [0.0, 0.0, 10.26], [2.02, 1.17, 11.08], [-0.0, 2.33, 11.91], [-0.0, 0.0, 12.73], [2.02, 1.17, 13.55], [0.0, 2.33, 14.38], [-0.0, 0.0, 15.2], [2.02, 1.17, 16.03], [0.0, 2.33, 16.85], [0.0, 0.0, 17.68], [-2.02, 5.83, 6.96], [-2.02, 3.5, 7.79], [0.0, 4.66, 8.61], [-2.02, 5.83, 9.43], [-2.02, 3.5, 10.26], [0.0, 4.66, 11.08], [-2.02, 5.83, 11.91], [-2.02, 3.5, 12.73], [-0.0, 4.66, 13.55], [-2.02, 5.83, 14.38], [-2.02, 3.5, 15.2], [0.0, 4.66, 16.03], [-2.02, 5.83, 16.85], [-2.02, 3.5, 17.68], [4.04, 2.33, 6.96], [4.04, 0.0, 7.79], [6.06, 1.17, 8.61], [4.04, 2.33, 9.43], [-0.0, 6.99, 10.26], [6.06, 1.17, 11.08], [4.04, 2.33, 11.91], [4.04, 0.0, 12.73], [6.06, 1.17, 13.55], [4.04, 2.33, 14.38], [4.04, 0.0, 15.2], [6.06, 1.17, 16.03], [4.04, 2.33, 16.85], [-0.0, 6.99, 17.68], [2.02, 5.83, 6.96], [2.02, 3.5, 7.79], [4.04, 4.66, 8.61], [2.02, 5.83, 9.43], [2.02, 3.5, 10.26], [4.04, 4.66, 11.08], [2.02, 5.83, 11.91], [2.02, 3.5, 12.73], [4.04, 4.66, 13.55], [2.02, 5.83, 14.38], [2.02, 3.5, 15.2], [4.04, 4.66, 16.03], [2.02, 5.83, 16.85], [2.02, 3.5, 17.68], [-1.43, 4.16, 31.44], [4.91, 4.49, 29.2], [-2.01, 5.82, 27.94], [-1.44, 4.16, 26.67], [4.91, 4.49, 24.42], [-1.45, 4.18, 22.15], [-2.01, 5.82, 20.81], [4.84, 4.54, 19.51], [3.76, 3.16, 31.44], [2.03, 3.49, 29.2], [3.18, 4.82, 27.94], [3.76, 3.16, 26.67], [2.02, 3.49, 24.42], [3.78, 3.17, 22.2], [3.2, 4.88, 20.94], [2.02, 3.49, 19.93], [6.07, 1.17, 31.44], [4.33, 1.49, 29.2], [5.49, 2.82, 27.94], [6.06, 1.16, 26.67], [4.33, 1.49, 24.42], [6.06, 1.16, 22.17], [5.5, 2.86, 20.9], [4.37, 1.55, 19.64], [0.88, 2.16, 31.44], [-0.86, 2.49, 29.2], [0.29, 3.82, 27.94], [0.87, 2.16, 26.67], [-0.86, 2.49, 24.42], [0.86, 2.14, 22.2], [0.24, 3.82, 20.93], [-0.84, 2.43, 19.64], [3.19, 0.17, 31.44], [1.45, 0.49, 29.2], [2.6, 1.82, 27.94], [3.18, 0.16, 26.67], [1.45, 0.49, 24.42], [3.17, 0.14, 22.15], [2.63, 1.78, 20.94], [1.52, 0.53, 19.51], [1.45, 5.16, 31.44], [-0.28, 5.49, 29.2], [0.87, 6.82, 27.94], [1.45, 5.16, 26.67], [-0.28, 5.49, 24.42], [1.43, 5.18, 22.2], [0.83, 6.82, 20.9], [-0.29, 5.41, 19.51], [4.34, 6.16, 31.44], [2.6, 6.49, 29.2], [-0.28, 0.83, 27.94], [4.33, 6.15, 26.67], [2.6, 6.49, 24.42], [4.35, 6.16, 22.15], [-0.26, 0.8, 20.9], [2.54, 6.5, 19.64]], "relaxed_positions_A": [[0.0, 2.33, 6.96], [8.07, 0.0, 7.79], [2.02, 1.17, 8.61], [0.0, 2.33, 9.43], [0.0, 0.0, 10.26], [2.02, 1.17, 11.08], [0.0, 2.33, 11.91], [-0.0, 0.0, 12.72], [2.01, 1.18, 13.57], [-0.01, 2.33, 14.4], [-0.02, 0.01, 15.16], [2.02, 1.17, 16.13], [0.03, 2.32, 16.94], [-0.03, -0.04, 17.45], [-2.02, 5.83, 6.96], [-2.02, 3.5, 7.79], [0.0, 4.66, 8.61], [-2.02, 5.83, 9.43], [-2.02, 3.5, 10.26], [0.0, 4.66, 11.08], [-2.02, 5.83, 11.91], [-2.02, 3.5, 12.71], [-0.0, 4.66, 13.56], [-2.03, 5.83, 14.4], [-2.02, 3.5, 15.16], [-0.03, 4.67, 16.12], [-2.03, 5.83, 16.95], [-1.97, 3.51, 17.46], [4.04, 2.33, 6.96], [4.04, 0.0, 7.79], [6.06, 1.17, 8.61], [4.04, 2.33, 9.43], [0.0, 6.99, 10.26], [6.06, 1.17, 11.08], [4.04, 2.33, 11.91], [4.03, 0.01, 12.72], [6.05, 1.17, 13.58], [4.04, 2.34, 14.4], [4.03, 0.02, 15.15], [6.05, 1.18, 16.22], [4.04, 2.39, 16.94], [-0.03, 7.03, 17.44], [2.02, 5.83, 6.96], [2.02, 3.5, 7.79], [4.04, 4.66, 8.61], [2.02, 5.83, 9.43], [2.02, 3.5, 10.26], [4.04, 4.66, 11.08], [2.02, 5.83, 11.91], [2.01, 3.5, 12.68], [4.02, 4.67, 13.56], [2.0, 5.85, 14.4], [2.01, 3.5, 15.1], [4.04, 4.69, 16.13], [1.97, 5.83, 16.92], [2.02, 3.52, 17.33], [-1.44, 4.15, 31.3], [4.91, 4.47, 29.06], [-2.02, 5.81, 27.8], [-1.44, 4.14, 26.53], [4.9, 4.48, 24.28], [-1.45, 4.16, 21.99], [-2.02, 5.81, 20.66], [4.85, 4.5, 19.4], [3.76, 3.15, 31.3], [2.02, 3.48, 29.06], [3.17, 4.81, 27.8], [3.75, 3.14, 26.53], [2.02, 3.48, 24.28], [3.77, 3.15, 22.03], [3.17, 4.84, 20.77], [2.01, 3.48, 19.67], [6.06, 1.15, 31.3], [4.33, 1.48, 29.06], [5.48, 2.81, 27.8], [6.06, 1.15, 26.53], [4.32, 1.48, 24.28], [6.06, 1.15, 22.02], [5.49, 2.84, 20.75], [4.36, 1.51, 19.49], [0.87, 2.15, 31.3], [-0.86, 2.48, 29.06], [0.29, 3.81, 27.8], [0.87, 2.14, 26.53], [-0.87, 2.48, 24.28], [0.86, 2.13, 22.04], [0.26, 3.8, 20.77], [-0.87, 2.43, 19.49], [3.18, 0.15, 31.3], [1.44, 0.48, 29.06], [2.6, 1.81, 27.8], [3.17, 0.15, 26.53], [1.44, 0.48, 24.28], [3.17, 0.13, 21.98], [2.62, 1.8, 20.77], [1.48, 0.52, 19.4], [1.45, 5.15, 31.3], [-0.29, 5.47, 29.06], [0.87, 6.81, 27.8], [1.44, 5.14, 26.53], [-0.29, 5.48, 24.28], [1.43, 5.16, 22.04], [0.84, 6.8, 20.74], [-0.29, 5.43, 19.39], [4.33, 6.15, 31.3], [2.6, 6.47, 29.06], [-0.29, 0.81, 27.8], [4.33, 6.14, 26.53], [2.59, 6.47, 24.28], [4.35, 6.14, 21.98], [-0.27, 0.79, 20.74], [2.55, 6.48, 19.49]], "largest_force_eV_per_A": 0.04}, "run_times": ["structure search with the learned potential PET-MAD and D3 (112 atoms): 136 s on 16 vCPUs (AMD EPYC).", "r²SCAN+rVV10 relaxation of a slab in our DFT code, 5 runs (56 to 112 atoms): 48 to 3,408 s each on 16 vCPUs (AMD EPYC, Intel Xeon).", "r²SCAN+rVV10 single point of a slab in our DFT code, 2 runs (112 atoms): 1,082 to 1,838 s each on 60 vCPUs (AMD EPYC, Intel Xeon).", "r²SCAN+rVV10 single point of a slab in our DFT code, 3 runs (56 atoms): 63 to 682 s each on 16 vCPUs (AMD EPYC, Intel Xeon)."]}